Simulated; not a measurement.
{"formula": "BiSI", "space_group": "P2_1/m", "property": "refractive index and optical absorption", "method": {"name": "r²SCAN+rVV10 by independent particles, moved to HSE06's gap, without excitons, local fields, phonons or spin–orbit coupling", "program": "dft", "known_error": "In our tests on 54 crystals with direct gaps over 1.2 eV, it missed the refractive index measured below the gap by 3% on average, while Abbe numbers were about a quarter too high, and absorption near the edge was often only half the measured."}, "notes": ["Local fields would lower the index and the absorption most for light polarised perpendicular to its layers. In our tests on four layered semiconductors, that index less the one within the layers was 0.2 to 0.6 too high, so a large birefringence may be half the real one, and a small one many times too small or of the wrong sign. If p, d or f levels of Bi and I form a band edge, spin–orbit coupling mixes them, which can shrink the spread between polarisations.", "The onsets share the error of HSE06's gap. In our tests on 56 compounds of Tl, Pb or Bi, HSE06 without spin–orbit coupling missed the measured gap by 0.5 eV on average, and was usually too wide.", "Coordinates of k are in the reciprocal axes of the conventional cell.", "The remaining notes are on the crystal's structure and ground state.", "Without spin–orbit coupling, the gap in r²SCAN+rVV10 of a compound of Pb, Bi or Po can be far wider than the real one, as it is in PbTe and Bi₂Te₃.", "With spin–orbit coupling a gap in r²SCAN+rVV10 is usually too narrow, so it needn't be nearer the real one than the gap without."], "caution": "Some of these results are doubtful; see the notes after them.", "values": {"refractive_index_at_long_wavelengths": 2.82, "electronic_permittivity": 7.94, "refractive_index_at_589_nm": 3.18, "refractive_index_at_589_nm_by_polarisation": {"at 21° from c": 2.94, "at 17° from a": 3.23, "along b": 3.36}, "birefringence_at_long_wavelengths": 0.265, "birefringence_at_589_nm": 0.415, "abbe_number": null, "onset_of_direct_absorption_at_1_per_μm_eV": 2.51, "onset_above_band_gap_eV": 0.38, "onset_of_direct_absorption_at_10_per_μm_eV": 2.89, "direct_absorption_at_589_nm_per_μm": 0, "efficiency_of_an_ideal_solar_cell_0.5_μm_thick_by_direct_absorption_percent": 10.4}, "structure": {"cell": {"a": 7.41, "b": 4.157, "c": 6.785, "beta": 93.94}, "sites": [["Bi", "2e", 0.2188, 0.25, 0.0166], ["S", "2e", 0.9185, 0.25, 0.7777], ["I", "2e", 0.6149, 0.25, 0.2859]], "relaxed_in": "r²SCAN+rVV10", "starting_structure": "a calculated one from the Open Quantum Materials Database"}, "ground_state": {"method": "r²SCAN+rVV10", "program": "dft", "energy_above_hull_meV_per_atom": 33, "magnetic_order": "none"}, "notes_on_the_results": {"notes": ["Every transition is moved up by 0.36 eV, which makes the least direct gap 2.40 eV, as in HSE06. The band gap in HSE06 is 2.13 eV, and without phonons nothing is absorbed between the two.", "The transition across r²SCAN+rVV10's least direct gap, at the zone-boundary point k = (0, 0, 0.5), is allowed: its Kane energy 2|p|²/m is 1.16 eV, as a mean over polarisations.", "Some polarisation reaches 1 per μm at 2.42 eV, and at 2.71 eV all of them do, a spread of 0.30 eV. The first polarisation lies at 39° from c and the last at 44° from a, 89° apart.", "Up to 9 eV, the mean ε₂, smoothed by 0.1 eV, has a peak of 17 at 4.0 eV.", "The mean index rises by 0.4263 from 656 to 486 nm, for an Abbe number of 5.1, which doesn't count, since the crystal absorbs at or near those wavelengths.", "Sunlight (AM1.5G) offers 11.9 mA/cm² above the band gap of 2.13 eV, of which a film 500 nm thick on a mirror, with no reflection at its front, absorbs 6.2 by direct transitions. With only the radiative loss of a perfect absorber with that gap, a film's efficiency would be 10.4%.", "Spin–orbit coupling, which is left out, narrows the least direct gap by 0.92 eV, and may move the onsets by as much. The absorption at 589 nm could then be much stronger. A solar cell's efficiency could be far from this one.", "The remaining notes are on the crystal's structure and ground state.", "The crystal lies 33 meV per atom above another structure of this formula, a measured one (COD 1535800) in space group Pnma."]}, "run_times": {"this_property": ["HSE06 single point with band energies (6 atoms, 48 k-points, bands at 4 k-points): 20 s on 16 vCPUs (Intel Xeon).", "r²SCAN+rVV10 single point with independent-particle optics (6 atoms, 80 k-points, 20-point k-mesh for the optics, 75 bands, k·p interpolation between the k-points): 54 s on 4 vCPUs (Intel Xeon).", "r²SCAN+rVV10 single point with independent-particle optics (6 atoms, 80 k-points, 1 k-point for the optics, 13 empty bands): 29 s on 4 vCPUs (Intel Xeon).", "Together these used 11 vCPU-minutes."]}}